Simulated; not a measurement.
{"formula": "ReGa5", "space_group": "Cmce", "property": "Bader charges", "method": {"name": "r²SCAN, with Bader's analysis of the density", "program": "our DFT code", "known_error": "In our tests on over 100 crystals, our DFT code's and VASP's mean charges of an element differed by 0.01 e in the median, and by about 0.3 e at most, in perchlorates, where our DFT code's match a calculation with all the electrons."}, "notes": ["Sites are numbered by element in the order of the structure's list, and are given only where an element's atoms differ by 0.05 e or more.", "A Bader charge is not an oxidation state: in a salt it's usually smaller, and in an alloy it also counts how the atoms share the space.", "Our own script averages the atoms' charges, and gives any maximum of the density on a bond between two like atoms of a non-metal or metalloid to those atoms.", "Electrons between the atoms, as in an electride, count as an atom's unless the density has a maximum there.", "The values leave out spin–orbit coupling."], "structure": {"cell": {"a": 9.192, "b": 10.049, "c": 9.32}, "sites": [["Re", "8f", 0, 0.1582, 0.0124], ["Ga", "8c", 0.25, 0.25, 0], ["Ga", "8f", 0, 0.0901, 0.5832], ["Ga", "8f", 0, 0.2145, 0.2792], ["Ga", "16g", 0.1513, 0.013, 0.8346]], "relaxed_in": "r²SCAN", "starting_structure": "a calculated one from the Materials Cloud three-dimensional crystals database, as copied in the data set Massive Atomic Diversity"}, "values": {"mean_charges_e": {"Re": -0.76, "Ga": 0.15}, "charges_of_unlike_sites_e": {"Ga1": 0.26, "Ga2": 0.01, "Ga3": 0.29, "Ga4": 0.1}, "mean_basin_volumes_Å3": {"Re": 19.6, "Ga": 17.6}}, "ground_state": {"method": "r²SCAN", "program": "our DFT code", "energy_above_hull_meV_per_atom": 1, "magnetic_order": "none"}, "run_times": {"this_property": ["Our DFT code, r²SCAN single point with Bader charges (24 atoms, 240 k-points): 48 s on 16 vCPUs (AMD EPYC)."]}}